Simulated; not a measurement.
{"formula": "BiCuF5", "space_group": "C2/c", "property": "relaxed structure and formation energy", "method": {"name": "r²SCAN+U (U = 3 eV on Cu)", "program": "dft", "known_error": "On oxides, oxysalts and halides of mono- and divalent Cu in our tests, each left out of the fit of its elements' energies, it missed measured formation enthalpies by 0.02 eV per atom on average. Its competing phases and elements may have used one too. Put on one zero, their energies agreed within 0.13 meV per atom in nine of ten, but about one magnetic run in fifty ended in another state."}, "notes": ["The values with spin–orbit coupling rest on a further run, with no atom moved and the spins started along c. All the others leave it out. In our tests on four compounds of Pb, formation energies lay 0.12 eV per atom below measured enthalpies on average without the coupling, and 0.03 below with it.", "The hull is built from a list of measured and predicted phases of these elements, in the same method. Most of those were relaxed by a learned potential and then loosely by DFT, which in a few left the potential's cell as it was.", "The energies of the metals with a U, and of O₂, F₂ and Cl₂, each have a shift that is fitted to measured formation enthalpies.", "A label such as F1 counts that element's sites, in the structure's order.", "The formation energy is relative to rhombohedral Bi, Cu's fitted energy and F₂'s fitted energy.", "Our list of phases has no other structure of this formula, so none was compared.", "In our tests on five chlorides and bromides, the gap in r²SCAN with a U was up to 1.5 eV too narrow. We have tested no fluoride, whose gap may be several eV too narrow.", "r²SCAN+U can choose the wrong magnetic order, or give one to a crystal that really has none.", "Where Cu is beyond divalent, the gap and the moments can be false: r²SCAN with a U gave both to LaCuO₃, whose films are paramagnetic metals (Wang et al., arXiv:2504.07369, 2025)."], "caution": "Some of these results are doubtful; see the notes after them.", "values": {"formation_energy_eV_per_atom": -2.252, "energy_above_hull_meV_per_atom": 55, "band_gap_eV": 2.85, "gap_is_direct": false, "least_direct_gap_eV": 2.91, "density_g_per_cm3": 5.65, "volume_Å3_per_atom": 15.42, "magnetic_order": "antiferromagnetic", "kind_of_order_is_decided_in_this_method": true, "net_moment_μB_per_formula_unit": 0.0, "formation_energy_with_spin_orbit_eV_per_atom": -2.165, "band_gap_with_spin_orbit_eV": 2.78, "dimensions_of_bonding": 3, "is_polar": false, "nearest_neighbours_Å": {"Cu–F": 1.88, "Bi–F": 2.23}, "neighbours": {"Bi": "7 F at 2.23 to 2.48 Å [distorted BiF₇ pentagonal bipyramid]", "Cu": "6 F (2 at 1.88, 2 at 1.98 and 2 at 2.28 Å) [CuF₆ octahedron, uneven bonds, angles 80 to 100°]", "F1": "2 Cu at 1.98 Å (141° apart) and 1 Bi at 2.48 Å", "F2": "2 Bi at 2.24 and 2.43 Å and 1 Cu at 2.28 Å", "F3": "1 Cu at 1.88 Å and 1 Bi at 2.23 Å (Cu–F–Bi 175°)"}, "shortest_distances_of_other_pairs_Å": {"Bi–Cu": 3.65, "Cu–Cu": 3.74, "Bi–Bi": 3.82}, "lowest_mixture_of_other_formulas": [{"formula": "BiF3", "space_group": "Pnma", "share_of_atoms": 0.571, "formation_energy_eV_per_atom": -2.628, "structure_is_from": "the Materials Project"}, {"formula": "CuF2", "space_group": "P2_1/c", "share_of_atoms": 0.429, "formation_energy_eV_per_atom": -1.878, "structure_is_from": "the Materials Project"}], "energy_above_that_mixture_meV_per_atom": 55}, "structure": {"cell": {"a": 8.989, "b": 7.06, "c": 7.48, "beta": 114.54}, "sites": [["Bi", "4e", 0, 0.4442, 0.25], ["Cu", "4a", 0, 0, 0], ["F", "4e", 0, 0.0928, 0.25], ["F", "8f", 0.0045, 0.318, 0.9505], ["F", "8f", 0.2295, 0.0132, 0.6182]], "relaxed_in": "r²SCAN+U (U = 3 eV on Cu)", "before_relaxation": {"source": "a calculated one from the Alexandria database", "space_group": "C2/c", "cell": {"a": 9.033, "b": 7.242, "c": 7.478, "beta": 113.96}, "sites": [["Bi", "4e", 0, 0.4424, 0.25], ["Cu", "4a", 0, 0, 0], ["F", "4e", 0, 0.0988, 0.25], ["F", "8f", 0.0111, 0.3216, 0.9551], ["F", "8f", 0.2288, 0.028, 0.6214]]}}, "notes_on_the_results": {"notes": ["DFT reaches this structure both by itself and after a learned potential has taken the relaxation's first steps. No distortion of lower symmetry was looked for, except any that an order of spins or orbitals brings, so the crystal may be unstable against one.", "Occupations of the d shells' natural orbitals, out of 1 for each spin, with U = 3 eV on Cu: Cu, majority 1.00, 0.99 × 4 and minority 1.00 × 2, 0.99 × 2, 0.21.", "The electrons with a U may settle in several states, and this is the lowest that a search found in this cell.", "The band gap is indirect, from a point near k = (0.75, 0.36, −0.42) to a point near k = (0.04, 0.35, 0.04). The least direct gap lies at a point near k = (0.08, 0.49, −0.07). Here k is in the reciprocal axes of the conventional cell."]}, "run_times": {"relaxation_and_ground_state": ["The learned potential PET-MAD, first guess at the structure, which DFT may not use (14 atoms): 15 s on 4 vCPUs (AMD EPYC).", "r²SCAN+U single point, 13 runs (14 atoms): from 8 s (45 k-points, light settings) to 40 s (45 k-points, spin-polarised) on 4 vCPUs (AMD EPYC), summing to 5.2 min.", "r²SCAN+U single point, 10 runs (spin-polarised): from 10 s (28 atoms, 24 k-points, light settings) to 34 s (14 atoms, 243 k-points) on 16 vCPUs (AMD EPYC), summing to 2.9 min.", "r²SCAN+U search for the lowest filling of the orbitals, 3 runs (14 atoms, 12 k-points, spin-polarised, light settings): 21 to 51 s each on 4 vCPUs (AMD EPYC), summing to 2.0 min.", "r²SCAN+U relaxation, 2 runs (14 atoms, spin-polarised): 11 s (32 k-points, 6 steps) and 16 s (45 k-points, 7 steps) on 16 vCPUs (AMD EPYC).", "r²SCAN+U single point with band energies, 4 runs (14 atoms, spin-polarised): from 10 s (32 k-points, bands at 23 k-points) to 42 s (243 k-points, bands at 182 k-points) on 16 vCPUs (AMD EPYC), summing to 2.2 min.", "r²SCAN+U+SOC single point with band energies (14 atoms, 32 k-points, bands at 23 k-points): 64 s on 16 vCPUs (AMD EPYC).", "Together these used 2.3 vCPU-hours."]}}